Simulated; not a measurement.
{"formula": "Zr4NbZn3", "space_group": "P4/mmm", "property": "orbital make-up of the electronic states", "method": {"name": "r²SCAN, with Löwdin's projections of the states", "program": "our DFT code", "known_error": "In our tests on 61 crystals, our DFT code and VASP agreed within 0.05 eV on a centre and 1 point on a share nine times in ten, but another choice of orbitals often changes a share by 10 to 60% of itself, and typically moves a centre by 0.1 eV, or by 0.3 for an early metal's d and 0.7 for a metal's p."}, "notes": ["Our DFT code projects the states on free atoms' orbitals, made orthogonal by Löwdin's method, and our own script averages over energy, so counts and shares are approximate.", "A shell's centre is the mean energy of the middle 80% of its filled states, over all its element's atoms, and its marks are the means around their 10% and 90% points. Its count includes its share of the bonds, so a formally empty shell has one too.", "In our tests against measurement (in arXiv:1505.05245 and arXiv:2007.11150), r²SCAN put the d states of Zn and Cd 1.6 to 3.2 eV too high.", "Energies are from the Fermi level, and states are counted down to −17 eV. A shell may have gaps between its marks, so its centre is a mean and needn't be a level. Weight in a distant band can pull a mark far out, and the centre too.", "Densities of states are of both spins, and are converged to about 5%, except beside narrow peaks and in dips. Those at the Fermi level are averaged over about 0.1 eV, so beside a steep edge they take in its tail.", "The rest of the states lies in shells that aren't named, such as most elements' outer s, or in no orbital, as between the atoms. Most metals' empty p shells aren't projected on, so their neighbours' counts and shares take in part of that weight."], "structure": {"cell": {"a": 3.385, "c": 13.228}, "sites": [["Zr", "2g", 0, 0, 0.1281], ["Zr", "2g", 0, 0, 0.3766], ["Nb", "1c", 0.5, 0.5, 0], ["Zn", "1d", 0.5, 0.5, 0.5], ["Zn", "2h", 0.5, 0.5, 0.2528]], "relaxed_in": "r²SCAN", "starting_structure": "a calculated one from the Alexandria database"}, "values": {"filled_shells": {"Zr 4d": {"electrons_per_atom": 3.4, "centre_eV": -1.52, "lower_mark_eV": -4.3, "upper_mark_eV": -0.3}, "Nb 4d": {"electrons_per_atom": 4.4, "centre_eV": -1.28, "lower_mark_eV": -2.7, "upper_mark_eV": -0.3}, "Zn 3d": {"electrons_per_atom": 9.9, "centre_eV": -7.18, "lower_mark_eV": -7.3, "upper_mark_eV": -7.0}}, "states_at_the_fermi_level_per_eV_per_atom": 0.76, "mean_states_per_eV_per_atom_in_ranges_from_the_fermi_level": {"−1.5 to 0 eV": 1.0, "−0.3 to 0 eV": 0.94, "0 to 0.3 eV": 0.65, "0 to 1.5 eV": 0.64}, "shares_at_the_fermi_level_percent": {"Zr 4d": 56, "Nb 4d": 22, "Zn 3d": 1, "the rest": 21}, "states_at_the_fermi_level_per_eV_per_atom_of_its_element": {"Zr 4d": 0.86, "Nb 4d": 1.36, "Zn 3d": 0.013}}, "ground_state": {"method": "r²SCAN", "program": "our DFT code", "energy_above_hull_meV_per_atom": 34, "magnetic_order": "none"}, "notes_on_the_results": {"notes": ["Within 1.5 eV of the Fermi level the density of states, per eV and atom and averaged over about 0.1 eV, is highest (1.46) at −0.65 eV. It stays above half of that from −1.28 to +0.08 eV. Within 1.5 eV of the Fermi level it is lowest (0.46) at +1.20 eV."]}, "run_times": {"this_property": ["Our DFT code, r²SCAN single point with density of states (8 atoms, 363 k-points, 1,805-point k-mesh for the density of states): 13 s on 16 vCPUs (AMD EPYC)."]}}